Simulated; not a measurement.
{"formula": "NbMnAs", "space_group": "Pnma", "property": "magnetic ground state among collinear orders", "method": {"name": "r²SCAN", "program": "dft", "known_error": "On metals of V to Ni other than oxides and halides in our tests, it told rightly whether a magnet has a net moment or is an antiferromagnet in 82 of 96, made strong magnets' net moments 14% too large on average, and gave moments to 13 of 22 that have no magnetic order. Its competing phases and elements may have used any of our builds. Put on one zero, their energies agreed within 0.13 meV per atom in nine of ten, but about one magnetic run in fifty ended in another state."}, "notes": ["The moments are spins alone, and a site's is that within a sphere whose radius is about 0.4 of its atom's shortest bond.", "Plain r²SCAN's moments in the antiferromagnetic metals that we tested were about right where the measured ones are large, but 1 to 2 μB too high where those are about 2 μB or less. Plain r²SCAN also gives moments, small or large, to many metals that have no magnetic order."], "caution": "Some of these results are doubtful; see the notes after them.", "structure": {"cell": {"a": 6.418, "b": 3.609, "c": 7.787}, "sites": [["Nb", "4c", 0.0362, 0.25, 0.1629], ["Mn", "4c", 0.1409, 0.25, 0.562], ["As", "4c", 0.2648, 0.25, 0.8649]], "relaxed_in": "r²SCAN", "starting_structure": "a calculated one from the Alexandria database"}, "values": {"magnetic_order": "antiferromagnetic", "kind_of_order_is_decided_in_this_method": true, "net_moment_μB_per_formula_unit": 0.0, "site_moments_μB": {"Nb": [0.04, -0.04], "Mn": [2.94, -2.94]}, "list_of_orders": [{"order": "the ground state's order (spins opposed in none of the Mn–Mn pairs at 2.74 Å, all at 4.39 Å, none at 5.79 Å and all at 5.82 Å)", "energy_meV_per_magnetic_atom": -40}, {"order": "spins opposed in none of the Mn–Mn pairs at 2.74 Å, half at 4.39 Å, none at 5.79 Å and half at 5.82 Å", "energy_meV_per_magnetic_atom": -17.5}, {"order": "parallel spins", "energy_meV_per_magnetic_atom": 0}, {"order": "spins opposed in all of the Mn–Mn pairs at 2.74 Å, all at 4.39 Å, all at 5.79 Å and all at 5.82 Å", "energy_meV_per_magnetic_atom": 16.0}]}, "ground_state": {"method": "r²SCAN", "program": "dft", "energy_above_hull_meV_per_atom": 2}, "notes_on_the_results": {"notes": ["By their coarse meshes of k-points, the list's energies can be several meV off.", "Spins are parallel out to 3.61 Å, and opposed in all of the Mn–Mn pairs at 4.34 Å and in all at 4.51 Å. The spins form (100) layers 1.4 to 1.8 Å apart, two up and two down.", "This is the lowest state found from 12 collinear starts. The list's distances and energies, per Mn, are from rougher runs with fewer k-points, on the structure relaxed from parallel spins. With the two compared states relaxed and with the full k-points, this state lies 50 meV per Mn below parallel spins. The list leaves out further states, from +38 up."]}}